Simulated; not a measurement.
{"formula": "CsZnMoF6", "space_group": "Imma", "property": "relaxed structure and formation energy", "method": {"name": "r²SCAN+U (U = 2.7 eV on Mo)", "program": "dft", "known_error": "On oxides and halides with a U in our tests, it missed measured formation enthalpies by 0.03 eV per atom and volumes by 1% on average. Its competing phases and elements may have used any of our builds. Put on one zero, their energies agreed within 0.13 meV per atom in nine of ten, but about one magnetic run in fifty ended in another state."}, "notes": ["The hull is built from a list of measured and predicted phases of these elements, in the same method. Most of those were relaxed by a learned potential and then loosely by DFT, which in a few left the potential's cell as it was.", "The energies of the metals with a U, and of O₂, F₂ and Cl₂, each have a shift that is fitted to measured formation enthalpies.", "In our tests on fluorides of Cr and Co, the method favoured the metal's higher valence by about 0.2 eV per metal atom, which bears on the energy above the hull.", "A label such as F1 counts that element's sites, in the structure's order.", "The formation energy is relative to bcc Cs, hcp Zn, Mo's fitted energy and F₂'s fitted energy.", "Our list of phases has no other structure of this formula, so none was compared.", "The gap in r²SCAN+U may be too narrow, but a U on Mo or W can also open a gap in a crystal that is really a metal.", "r²SCAN+U can choose the wrong magnetic order, or give one to a crystal that really has none."], "caution": "Some of these results are doubtful; see the notes after them.", "values": {"formation_energy_eV_per_atom": -2.84, "energy_above_hull_meV_per_atom": 0, "band_gap_eV": 3.94, "gap_is_direct": true, "least_direct_gap_eV": 3.94, "density_g_per_cm3": 4.46, "volume_Å3_per_atom": 16.9, "magnetic_order": "ferromagnetic", "kind_of_order_is_decided_in_this_method": false, "net_moment_μB_per_formula_unit": 3.0, "dimensions_of_bonding": 3, "is_polar": false, "nearest_neighbours_Å": {"Zn–F": 1.96, "Mo–F": 2.05, "Cs–F": 3.12}, "neighbours": {"Cs": "12 F at 3.12 to 3.73 Å [2 more F at 3.95 Å]", "Zn": "6 F (2 at 1.96 and 4 at 2.05 Å) [ZnF₆ octahedron, angles 87 to 93°]", "Mo": "6 F (4 at 2.05 and 2 at 2.09 Å) [MoF₆ octahedron, angles 83 to 97°]", "F1": "2 Zn at 1.96 Å (144° apart) and 1 Cs at 3.12 Å", "F2": "2 Mo at 2.09 Å (131° apart) and 3 Cs (1 at 3.47 and 2 at 3.73 Å)", "F3": "1 Zn at 2.05 Å, 1 Mo at 2.05 Å (Zn–F–Mo 134°) and 2 Cs at 3.22 and 3.51 Å"}, "shortest_distances_of_other_pairs_Å": {"Zn–Zn": 3.73, "Zn–Mo": 3.78, "Mo–Mo": 3.8}, "lowest_mixture_of_other_formulas": [{"formula": "CsMoF4", "space_group": "P2_1/c", "share_of_atoms": 0.667, "formation_energy_eV_per_atom": -2.93, "structure_is_from": "Alexandria"}, {"formula": "ZnF2", "space_group": "P4_2/mnm", "share_of_atoms": 0.333, "formation_energy_eV_per_atom": -2.605, "structure_is_from": "the Materials Project"}], "energy_above_that_mixture_meV_per_atom": -18}, "structure": {"cell": {"a": 7.459, "b": 7.606, "c": 10.726}, "sites": [["Cs", "4e", 0, 0.25, 0.5964], ["Zn", "4c", 0.25, 0.25, 0.25], ["Mo", "4a", 0, 0, 0], ["F", "4e", 0, 0.25, 0.3057], ["F", "4e", 0, 0.25, 0.9198], ["F", "16j", 0.206, 0.0574, 0.1199]], "relaxed_in": "r²SCAN+U (U = 2.7 eV on Mo)", "before_relaxation": {"source": "a calculated one from the Alexandria database", "space_group": "Imma", "cell": {"a": 7.581, "b": 7.792, "c": 10.959}, "sites": [["Cs", "4e", 0, 0.25, 0.5968], ["Zn", "4c", 0.25, 0.25, 0.25], ["Mo", "4a", 0, 0, 0], ["F", "4e", 0, 0.25, 0.3072], ["F", "4e", 0, 0.25, 0.9232], ["F", "16j", 0.2055, 0.0571, 0.1205]]}}, "notes_on_the_results": {"notes": ["DFT reaches this structure both by itself and after a learned potential has taken the relaxation's first steps. No distortion of lower symmetry was looked for, except any that an order of spins or orbitals brings, so the crystal may be unstable against one.", "The lowest orders that were compared lie within 1 meV per magnetic atom of each other, so in this method the crystal would order only below about 10 K, if at all, unless other pairs of spins couple more strongly.", "Through its 6 F, Zn shares corners with 2 Zn (Zn–F–Zn 144°) and 4 Mo. Through its 6 F, Mo shares corners with 4 Zn and 2 Mo (Mo–F–Mo 131°). That count leaves out Cs.", "The magnetic order is undecided, since the lowest states are too close to rank with confidence.", "The gap depends on the order: in r²SCAN+U and on the same k-points, another state, with opposed spins and no net moment, has a gap that is 0.11 eV wider.", "Occupations of the d shells' natural orbitals, out of 1 for each spin, with U = 2.7 eV on Mo: Mo, majority 0.98 × 3, 0.24, 0.22 and minority 0.21, 0.19, 0.09 × 2, 0.08.", "The band gap is direct, at Γ. Both edges of the gap belong to the majority spin."]}, "run_times": {"relaxation_and_ground_state": ["The learned potential PET-MAD, first guess at the structure, which DFT may not use (18 atoms): 12 s on 4 vCPUs (Intel Xeon).", "r²SCAN+U single point, 9 runs: from 6 s (18 atoms, 3×3×3 k-mesh, light settings) to 40 s (36 atoms, 16 k-points, spin-polarised, light settings) on 4 vCPUs, summing to 2.9 min.", "r²SCAN+U single point, 9 runs (spin-polarised): from 7 s (36 atoms, 16 k-points, light settings) to 41 s (36 atoms, 64 k-points) on 16 vCPUs, summing to 2.6 min.", "r²SCAN+U relaxation, 2 runs (18 atoms, spin-polarised): 11 s (3×3×3 k-mesh, 5 steps) and 14 s (45 k-points, 7 steps) on 16 vCPUs.", "r²SCAN+U single point with band energies, 2 runs (18 atoms, 128 k-points, spin-polarised): 11 s (bands at 4 k-points) and 17 s (bands at 54 k-points) on 16 vCPUs (AMD EPYC).", "Together these used 69 vCPU-minutes."]}}